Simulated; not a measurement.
{"material": "amorphous La₀.₆Sc₀.₄O₁.₅ on AlGaAs₂", "family": "amorphous insulators on silicon, germanium and other cubic channels", "design": {"channel": "AlGaAs2", "host": "La", "guest": "Sc", "share": 0.4, "nitrogen": 0}, "what": "one cell of amorphous La₀.₆Sc₀.₄O₁.₅", "formula": "La24Sc16O60", "method": "Quenched from the melt with the learned potential PET-MAD, which also gave the vibrations, and relaxed with its cell in r²SCAN (our DFT code). The gap with vibrations is from one snapshot, so its difference from the gap at rest is noisy. A gap is at Γ. It passes over one filled level for every 20 anions, and up to as many empty ones that are spread over fewer than ten atoms. The optical permittivity is from r²SCAN in VASP.", "check_against_measurements": {"summary": "This method failed its check, against internal photoemission from one group on 12 channels and photoemission from seven groups on silicon. Between channels, a change in the insulator's conduction edge over the channel's valence edge was 0.68 eV off (root mean square), where 0.5 was allowed and predicting no change gives 0.70. A change of insulator was 0.69 eV off for electrons, against 0.64, and 0.87 for holes, against 0.92. Without silica, both were about twice as far off as predicting no change. Against internal photoemission, the conduction edges of insulators other than silica lay 0.5 eV too low on silicon, on average, and 0.5 eV too high on germanium. Barriers for holes were 0.7 eV too high on average, and Al₂O₃'s and HfO₂'s on silicon 0.9 to 2.3 eV too high. Nine of the alloy channels weren't compared, SiGe among them. The channel's gap, which the barrier for electrons subtracts, is unchecked, as are the density, the permittivity and the bonds.", "properties": {}}, "caveats": ["By our own rule, a cell is partly crystallised if its cations' strongest Bragg peak is over half a perfect crystal's. Glassy ones have 0.15 to 0.4 of it, and some lie between.", "The hybrid's gaps of these glasses can miss those of real films by about 2 eV either way. Silica's is 9.9 eV against a measured 8.9 (Afanas'ev and Stesmans, 2000)."], "quench_ps": 14.4, "partly_crystallised": false, "density_g_cm3": 5.398, "optical_permittivity_zz": 4.228, "gap_ev": {"r2scan": 3.689, "hse06": 4.692, "dielectric_dependent_pbe0": 5.322, "dielectric_dependent_pbe0_with_vibrations": 5.249}, "cations": {"La": {"anions_around": 6.708, "median_bond_angstrom": 2.473}, "Sc": {"anions_around": 5.562, "median_bond_angstrom": 2.091}}, "largest_force_left_ev_angstrom": 0.027, "structure_from_learned_potential": {"lattice_angstrom": [[11.512, 0.0, 0.0], [0.0, 11.512, 0.0], [0.0, 0.0, 11.512]], "sites_fractional": [["O", 0.7946, 0.7188, 0.8169], ["La", 0.4572, 0.4399, 0.9145], ["La", 0.5187, 0.0667, 0.2641], ["O", 0.3716, 0.0663, 0.1213], ["La", 0.3379, 0.8165, 0.5773], ["O", 0.0676, 0.2032, 0.5821], ["Sc", 0.7139, 0.5931, 0.8993], ["La", 0.4901, 0.057, 0.9331], ["O", 0.5797, 0.463, 0.0799], ["Sc", 0.584, 0.8152, 0.4147], ["La", 0.3692, 0.3465, 0.4819], ["O", 0.8156, 0.2292, 0.589], ["O", 0.2977, 0.5813, 0.9087], ["O", 0.2191, 0.7605, 0.7427], ["O", 0.0514, 0.1141, 0.1208], ["La", 0.318, 0.86, 0.1529], ["O", 0.5596, 0.2589, 0.9227], ["O", 0.9862, 0.6051, 0.5927], ["La", 0.9414, 0.1024, 0.7098], ["O", 0.076, 0.4003, 0.7442], ["O", 0.4212, 0.6168, 0.1767], ["La", 0.6638, 0.8654, 0.7272], ["O", 0.2142, 0.2341, 0.3172], ["O", 0.6651, 0.7082, 0.5325], ["O", 0.7763, 0.1663, 0.2938], ["O", 0.6223, 0.0867, 0.101], ["O", 0.3477, 0.4072, 0.6982], ["O", 0.5226, 0.9149, 0.558], ["O", 0.871, 0.9654, 0.0872], ["La", 0.2028, 0.5503, 0.6807], ["Sc", 0.0727, 0.7129, 0.345], ["Sc", 0.6772, 0.5426, 0.3587], ["O", 0.0947, 0.4014, 0.0865], ["O", 0.8376, 0.943, 0.6363], ["O", 0.5179, 0.2699, 0.2645], ["O", 0.0716, 0.1751, 0.8787], ["Sc", 0.1415, 0.3962, 0.3392], ["O", 0.8528, 0.5207, 0.9816], ["La", 0.1642, 0.0722, 0.4434], ["Sc", 0.9359, 0.1002, 0.9838], ["O", 0.3622, 0.8737, 0.9346], ["O", 0.4799, 0.7254, 0.714], ["O", 0.7286, 0.4145, 0.2603], ["Sc", 0.363, 0.6313, 0.3507], ["La", 0.9654, 0.3794, 0.5595], ["O", 0.3093, 0.1198, 0.8604], ["Sc", 0.8369, 0.6465, 0.5155], ["La", 0.2234, 0.5543, 0.1077], ["La", 0.9222, 0.7946, 0.9786], ["O", 0.6995, 0.9075, 0.3094], ["La", 0.6711, 0.2643, 0.7519], ["Sc", 0.4613, 0.4293, 0.2079], ["O", 0.1254, 0.8699, 0.0451], ["La", 0.0195, 0.8168, 0.6307], ["O", 0.1491, 0.7953, 0.4846], ["O", 0.9714, 0.3352, 0.3438], ["Sc", 0.5695, 0.6895, 0.1176], ["Sc", 0.8091, 0.7674, 0.2702], ["O", 0.1693, 0.4177, 0.5075], ["O", 0.1237, 0.9875, 0.6599], ["O", 0.8364, 0.2052, 0.8659], ["O", 0.5297, 0.8591, 0.1317], ["Sc", 0.9366, 0.1932, 0.246], ["La", 0.2343, 0.2094, 0.1116], ["O", 0.9826, 0.047, 0.3421], ["O", 0.5442, 0.2864, 0.5809], ["La", 0.5476, 0.5563, 0.616], ["O", 0.8982, 0.8017, 0.4434], ["La", 0.9076, 0.4793, 0.1882], ["La", 0.6809, 0.2805, 0.0977], ["Sc", 0.3923, 0.7221, 0.8634], ["La", 0.2188, 0.234, 0.7249], ["La", 0.6848, 0.2887, 0.4273], ["La", 0.1848, 0.9555, 0.8642], ["O", 0.8452, 0.6093, 0.3413], ["O", 0.304, 0.4623, 0.302], ["O", 0.3507, 0.6144, 0.5324], ["O", 0.6103, 0.0993, 0.4456], ["La", 0.979, 0.3661, 0.919], ["O", 0.6383, 0.477, 0.789], ["O", 0.3374, 0.1452, 0.5488], ["Sc", 0.6921, 0.9259, 0.0829], ["O", 0.9763, 0.7812, 0.212], ["O", 0.7522, 0.7464, 0.0934], ["O", 0.1953, 0.9621, 0.2734], ["O", 0.5139, 0.4897, 0.3993], ["La", 0.8101, 0.012, 0.4411], ["O", 0.348, 0.3833, 0.0786], ["O", 0.5797, 0.0772, 0.7355], ["O", 0.2265, 0.7047, 0.2616], ["O", 0.7469, 0.4863, 0.5191], ["Sc", 0.0444, 0.9504, 0.1898], ["O", 0.662, 0.9276, 0.9165], ["O", 0.5457, 0.6549, 0.9417], ["Sc", 0.5057, 0.0944, 0.5813], ["O", 0.9674, 0.9564, 0.8679], ["O", 0.4189, 0.7996, 0.3752], ["O", 0.6337, 0.6907, 0.2881], ["O", 0.8836, 0.2692, 0.0918], ["O", 0.0715, 0.5477, 0.2817]]}, "structure_after_r2scan": {"lattice_angstrom": [[11.743, 0.16, -0.253], [0.16, 11.777, -0.117], [-0.253, -0.117, 11.159]], "sites_fractional": [["O", 0.7817, 0.7251, 0.815], ["La", 0.46, 0.4458, 0.9116], ["La", 0.5073, 0.0709, 0.2713], ["O", 0.3347, 0.0652, 0.1654], ["La", 0.3295, 0.8256, 0.5682], ["O", 0.0668, 0.2039, 0.5811], ["Sc", 0.7094, 0.6063, 0.9067], ["La", 0.4886, 0.0628, 0.9205], ["O", 0.5796, 0.4385, 0.0852], ["Sc", 0.5755, 0.8217, 0.3836], ["La", 0.3795, 0.3697, 0.5145], ["O", 0.8223, 0.2625, 0.608], ["O", 0.303, 0.5918, 0.9024], ["O", 0.2382, 0.7724, 0.751], ["O", 0.0521, 0.0961, 0.1177], ["La", 0.3026, 0.8659, 0.1614], ["O", 0.5596, 0.2528, 0.9151], ["O", 0.9754, 0.6176, 0.6142], ["La", 0.9404, 0.1134, 0.7006], ["O", 0.0768, 0.4061, 0.7522], ["O", 0.4319, 0.5945, 0.1831], ["La", 0.6778, 0.8809, 0.7249], ["O", 0.1568, 0.2328, 0.2918], ["O", 0.6817, 0.7592, 0.5319], ["O", 0.7969, 0.1745, 0.2965], ["O", 0.61, 0.0768, 0.1019], ["O", 0.3371, 0.3926, 0.7276], ["O", 0.4549, 0.9564, 0.4552], ["O", 0.8627, 0.9638, 0.0759], ["La", 0.2045, 0.5586, 0.6874], ["Sc", 0.0976, 0.7219, 0.3322], ["Sc", 0.6818, 0.535, 0.3489], ["O", 0.0928, 0.4031, 0.0679], ["O", 0.8478, 0.9541, 0.6269], ["O", 0.5354, 0.2641, 0.267], ["O", 0.0627, 0.1774, 0.8804], ["Sc", 0.1434, 0.4008, 0.3418], ["O", 0.8504, 0.5258, 0.9787], ["La", 0.1722, 0.0851, 0.4401], ["Sc", 0.934, 0.0971, 0.9812], ["O", 0.3612, 0.8762, 0.9519], ["O", 0.4845, 0.767, 0.7098], ["O", 0.7418, 0.4067, 0.2598], ["Sc", 0.3708, 0.6038, 0.3578], ["La", 0.9677, 0.3964, 0.5624], ["O", 0.2946, 0.1203, 0.8854], ["Sc", 0.8363, 0.6605, 0.5165], ["La", 0.2289, 0.5446, 0.0988], ["La", 0.9202, 0.7947, 0.9722], ["O", 0.7147, 0.901, 0.2868], ["La", 0.6679, 0.2784, 0.7533], ["Sc", 0.464, 0.4132, 0.2084], ["O", 0.1222, 0.8675, 0.0455], ["La", 0.0254, 0.821, 0.6182], ["O", 0.1652, 0.7298, 0.5017], ["O", 0.9723, 0.3559, 0.3503], ["Sc", 0.5566, 0.6933, 0.1258], ["Sc", 0.8139, 0.7556, 0.2622], ["O", 0.168, 0.4182, 0.517], ["O", 0.1486, 0.9728, 0.629], ["O", 0.8259, 0.1925, 0.8642], ["O", 0.51, 0.8506, 0.1905], ["Sc", 0.9616, 0.2029, 0.2538], ["La", 0.2158, 0.2119, 0.0845], ["O", 0.9899, 0.0511, 0.3426], ["O", 0.5495, 0.275, 0.5791], ["La", 0.5632, 0.6037, 0.6061], ["O", 0.9169, 0.7996, 0.4328], ["La", 0.9125, 0.4812, 0.1874], ["La", 0.6886, 0.2656, 0.1035], ["Sc", 0.3924, 0.7358, 0.8592], ["La", 0.2151, 0.2418, 0.7307], ["La", 0.6918, 0.2868, 0.428], ["La", 0.1839, 0.9519, 0.8657], ["O", 0.8452, 0.6049, 0.3413], ["O", 0.3081, 0.4429, 0.3091], ["O", 0.3637, 0.5704, 0.5608], ["O", 0.6337, 0.095, 0.454], ["La", 0.9648, 0.3657, 0.9112], ["O", 0.6338, 0.488, 0.7881], ["O", 0.3328, 0.1713, 0.5518], ["Sc", 0.6936, 0.9252, 0.0897], ["O", 0.9698, 0.7729, 0.1923], ["O", 0.7407, 0.7441, 0.0823], ["O", 0.1614, 0.9014, 0.3095], ["O", 0.5244, 0.4835, 0.3954], ["La", 0.8167, 0.0073, 0.4222], ["O", 0.3444, 0.3771, 0.071], ["O", 0.561, 0.0599, 0.7215], ["O", 0.2498, 0.6932, 0.2582], ["O", 0.7411, 0.5157, 0.5231], ["Sc", 0.0315, 0.9431, 0.1941], ["O", 0.6381, 0.9196, 0.9212], ["O", 0.5384, 0.6535, 0.9469], ["Sc", 0.4991, 0.1028, 0.5635], ["O", 0.9724, 0.9534, 0.8571], ["O", 0.4566, 0.7269, 0.4399], ["O", 0.6437, 0.6865, 0.2854], ["O", 0.8949, 0.2653, 0.0917], ["O", 0.0832, 0.5533, 0.2721]]}, "run_times": ["r²SCAN and HSE06 on the channel's crystal in our DFT code (8 atoms): 41 s on 16 vCPUs (AMD EPYC).", "melt, quench and vibrations of the glass with PET-MAD, 6 runs (100 atoms): 939 to 1,345 s each on 4 vCPUs (Intel Xeon).", "r²SCAN relaxation of the glass in our DFT code, 6 runs (100 atoms): 107 to 653 s each on 16 vCPUs (AMD EPYC, Intel Xeon).", "levels of the glass in our DFT code, once with HSE06 and twice with dielectric-dependent PBE0, 6 runs (100 atoms): 253 to 316 s each on 16 vCPUs (AMD EPYC).", "melt and quench of the insulator on the channel with PET-MAD, 10 runs (225 atoms): 417 to 1,212 s each on 16 vCPUs (AMD EPYC, Intel Xeon).", "r²SCAN relaxation of the stack in our DFT code, 10 runs (225 atoms): 354 to 557 s each on 16 vCPUs (AMD EPYC, Intel Xeon)."]}